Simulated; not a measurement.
{"material": "Si₀.₆₂₅Ge₀.₃₇₅/Si₀.₀₉₃₇₅Ge₀.₉₀₆₂₅ on Ge(001)", "family": "junctions of silicon, germanium and tin", "design": {"substrate": "Ge", "face": "001", "first": "Si0.625Ge0.375", "second": "Si0.09375Ge0.90625"}, "junction": "Si₀.₆₂₅Ge₀.₃₇₅/Si₀.₀₉₃₇₅Ge₀.₉₀₆₂₅ on Ge(001)", "substrate": "Ge", "face": "001", "method": "VASP. Each layer is strained to the substrate's lattice and relaxed in r²SCAN+rVV10. Its band edges are HSE06's, plus the shift that spin–orbit coupling gives the valence edge in r²SCAN. A superlattice of the two, relaxed in r²SCAN, lines them up. An alloy's conduction edge is the centre of its lowest unfolded valley. Its valence edge comes from the centre of its cell's three top levels, split again by the standard three-band formula, with its parents' calculated splitting under this strain and the cell's own strength of spin–orbit coupling.", "check_against_measurements": {"summary": "Against 19 measured junctions on (001), the barrier for holes missed by 0.10 eV on average, which passed narrowly. Most were measured by only one laboratory each, 17 have pure silicon as one side, and only three differ in tin, by up to 10%. The four barriers for electrons all join silicon to alloys with at most 35% germanium, so those in germanium-rich or tin alloys are unchecked, as are junctions of germanium with its tin alloys, the (110) face and the gaps.", "properties": {"barrier for holes": {"bar": "met", "least_change_taken_as_resolved": "0.2 eV"}, "barrier for electrons": {"bar": "missed, with only four measured junctions against the six needed, though those were 0.05 eV off on average", "least_change_taken_as_resolved": "0.2 eV"}}}, "limits": "The atoms are at rest and the interfaces abrupt. Each layer is taken as coherent and uniform, whether or not it could be grown so. This method's gaps are mostly too small, by up to about 0.3 eV in cubic III–V compounds, 0.5 in cubic II–VI ones and 0.9 in ZnO, so it can close a narrow gap that is really open. Against the centre of the top levels in cells of 256 atoms, in r²SCAN without spin–orbit coupling, an alloy's valence edge was mostly within 0.04 eV, but up to 0.12 too low in alloys of very unlike anions, whose highest, partly localised level lay up to 0.18 above it. The small cell also mixes the valleys, so the conduction edge can lie 0.3 eV above the cell's lowest level, and is then uncertain by about 0.1.", "definition": "A barrier is the step in energy that a carrier meets in passing from the first layer into the second, as the mean of the superlattice's two interfaces. For electrons it is the second layer's conduction edge less the first's, and for holes the first layer's valence edge less the second's.", "barriers_eV": {"HSE06": {"electrons": 0.461, "holes": -0.224}, "HSE06 with spin–orbit coupling": {"electrons": 0.461, "holes": -0.287}}, "alignment_as_calculated": "of type II, with electrons in the first layer and holes in the second, whose edges lie 0.32 eV apart", "first_layer": {"material": "Si0.625Ge0.375", "cell": "one special quasirandom structure of 32 atoms", "unstrained_a_by_Vegards_law_A": 5.514, "mean_strain_in_plane_percent": 2.47, "strain_along_growth_axis_percent": -2.09, "mean_tensile_stress_in_plane_GPa": 4.1, "mean_bond_lengths_A": {"Ge–Ge": 2.461, "Si–Ge": 2.419, "Si–Si": 2.384}, "band_gap_eV": {"HSE06": 0.614, "HSE06 with spin–orbit coupling": 0.602}, "HSE06_valleys_above_conduction_edge_eV": {"Δ": [0.44, 0.43, 0.0], "X": [0.53, 0.51, 0.18], "L": [0.66, 0.67, 0.66, 0.66], "Γ": [1.73]}, "splitting_of_top_two_valence_bands_from_its_parents_under_this_strain_eV": 0.281, "small_cells_own_highest_level_above_the_valence_edge_eV": -0.002, "structure_before_relaxing": {"cell_A": [[7.99, 0.0, 0.0], [0.0, 7.99, 0.0], [0.0, 0.0, 10.778]], "symbols": ["Si", "Si", "Si", "Si", "Si", "Si", "Si", "Ge", "Si", "Si", "Si", "Si", "Si", "Si", "Ge", "Ge", "Ge", "Si", "Si", "Si", "Ge", "Si", "Ge", "Ge", "Ge", "Ge", "Ge", "Si", "Ge", "Ge", "Si", "Si"], "positions_A": [[0.0, 0.0, 0.674], [1.998, 0.0, 2.021], [1.998, 1.998, 3.368], [0.0, 1.998, 4.716], [0.0, 0.0, 6.063], [1.998, 0.0, 7.41], [1.998, 1.998, 8.757], [0.0, 1.998, 10.105], [0.0, 3.995, 0.674], [1.998, 3.995, 2.021], [1.998, 5.993, 3.368], [0.0, 5.993, 4.716], [0.0, 3.995, 6.063], [1.998, 3.995, 7.41], [1.998, 5.993, 8.757], [0.0, 5.993, 10.105], [3.995, 0.0, 0.674], [5.993, 0.0, 2.021], [5.993, 1.998, 3.368], [3.995, 1.998, 4.716], [3.995, 0.0, 6.063], [5.993, 0.0, 7.41], [5.993, 1.998, 8.757], [3.995, 1.998, 10.105], [3.995, 3.995, 0.674], [5.993, 3.995, 2.021], [5.993, 5.993, 3.368], [3.995, 5.993, 4.716], [3.995, 3.995, 6.063], [5.993, 3.995, 7.41], [5.993, 5.993, 8.757], [3.995, 5.993, 10.105]]}, "structure_after_relaxing": {"cell_A": [[7.99, 0.0, 0.0], [0.0, 7.99, 0.0], [0.0, 0.0, 10.797]], "symbols": ["Si", "Si", "Si", "Si", "Si", "Si", "Si", "Ge", "Si", "Si", "Si", "Si", "Si", "Si", "Ge", "Ge", "Ge", "Si", "Si", "Si", "Ge", "Si", "Ge", "Ge", "Ge", "Ge", "Ge", "Si", "Ge", "Ge", "Si", "Si"], "positions_A": [[0.008, 0.004, 0.729], [1.972, -0.007, 2.062], [1.987, 1.993, 3.374], [0.004, 1.99, 4.73], [0.008, -0.002, 6.07], [1.971, 0.024, 7.406], [1.982, 1.993, 8.725], [0.039, 1.991, 10.151], [0.029, 3.993, 0.702], [1.972, 4.003, 2.059], [1.983, 5.997, 3.38], [0.038, 5.998, 4.751], [0.028, 3.995, 6.043], [1.971, 3.97, 7.405], [2.008, 5.997, 8.746], [-0.019, 6.001, 10.157], [3.988, -0.022, 0.706], [6.019, 0.025, 2.043], [6.003, 1.972, 3.4], [3.991, 1.988, 4.676], [3.986, 0.003, 6.061], [6.018, -0.029, 7.402], [6.009, 1.972, 8.751], [3.959, 1.99, 10.093], [3.966, 4.019, 0.676], [6.019, 3.968, 2.04], [6.008, 6.018, 3.408], [3.959, 6.0, 4.698], [3.964, 3.99, 6.032], [6.018, 4.026, 7.401], [5.982, 6.019, 8.773], [4.012, 6.002, 10.101]]}}, "second_layer": {"material": "Si0.09375Ge0.90625", "cell": "one special quasirandom structure of 32 atoms", "unstrained_a_by_Vegards_law_A": 5.63, "mean_strain_in_plane_percent": 0.36, "strain_along_growth_axis_percent": -0.31, "mean_tensile_stress_in_plane_GPa": 0.6, "mean_bond_lengths_A": {"Ge–Ge": 2.448, "Si–Ge": 2.411, "Si–Si": 2.372}, "band_gap_eV": {"HSE06": 0.851, "HSE06 with spin–orbit coupling": 0.776}, "HSE06_valleys_above_conduction_edge_eV": {"L": [0.03, 0.0, 0.0, 0.01], "Δ": [0.18, 0.18, 0.1], "Γ": [0.25], "X": [0.3, 0.33, 0.25]}, "splitting_of_top_two_valence_bands_from_its_parents_under_this_strain_eV": 0.033, "small_cells_own_highest_level_above_the_valence_edge_eV": 0.001, "structure_before_relaxing": {"cell_A": [[7.99, 0.0, 0.0], [0.0, 7.99, 0.0], [0.0, 0.0, 11.223]], "symbols": ["Si", "Si", "Ge", "Ge", "Ge", "Ge", "Ge", "Ge", "Ge", "Ge", "Ge", "Ge", "Ge", "Ge", "Ge", "Ge", "Ge", "Ge", "Si", "Ge", "Ge", "Ge", "Ge", "Ge", "Ge", "Ge", "Ge", "Ge", "Ge", "Ge", "Ge", "Ge"], "positions_A": [[0.0, 0.0, 0.701], [1.998, 0.0, 2.104], [1.998, 1.998, 3.507], [0.0, 1.998, 4.91], [0.0, 0.0, 6.313], [1.998, 0.0, 7.715], [1.998, 1.998, 9.118], [0.0, 1.998, 10.521], [0.0, 3.995, 0.701], [1.998, 3.995, 2.104], [1.998, 5.993, 3.507], [0.0, 5.993, 4.91], [0.0, 3.995, 6.313], [1.998, 3.995, 7.715], [1.998, 5.993, 9.118], [0.0, 5.993, 10.521], [3.995, 0.0, 0.701], [5.993, 0.0, 2.104], [5.993, 1.998, 3.507], [3.995, 1.998, 4.91], [3.995, 0.0, 6.313], [5.993, 0.0, 7.715], [5.993, 1.998, 9.118], [3.995, 1.998, 10.521], [3.995, 3.995, 0.701], [5.993, 3.995, 2.104], [5.993, 5.993, 3.507], [3.995, 5.993, 4.91], [3.995, 3.995, 6.313], [5.993, 3.995, 7.715], [5.993, 5.993, 9.118], [3.995, 5.993, 10.521]]}, "structure_after_relaxing": {"cell_A": [[7.99, 0.0, 0.0], [0.0, 7.99, 0.0], [0.0, 0.0, 11.225]], "symbols": ["Si", "Si", "Ge", "Ge", "Ge", "Ge", "Ge", "Ge", "Ge", "Ge", "Ge", "Ge", "Ge", "Ge", "Ge", "Ge", "Ge", "Ge", "Si", "Ge", "Ge", "Ge", "Ge", "Ge", "Ge", "Ge", "Ge", "Ge", "Ge", "Ge", "Ge", "Ge"], "positions_A": [[0.022, 0.004, 0.731], [1.971, 0.001, 2.083], [1.992, 1.967, 3.478], [-0.025, 1.993, 4.88], [-0.004, 0.005, 6.307], [1.998, 0.005, 7.711], [1.994, 1.994, 9.127], [0.006, 1.966, 10.554], [-0.004, 3.991, 0.708], [1.997, 3.995, 2.104], [1.992, 6.025, 3.478], [0.003, 5.996, 4.904], [-0.0, 3.99, 6.301], [1.993, 3.991, 7.716], [1.993, 5.997, 9.126], [0.001, 6.024, 10.56], [3.972, 0.005, 0.731], [6.02, 0.027, 2.105], [5.996, 1.992, 3.5], [4.018, 1.989, 4.874], [3.999, 0.005, 6.307], [5.993, 0.0, 7.717], [5.999, 1.989, 9.134], [3.992, 1.993, 10.53], [4.0, 3.992, 0.707], [5.993, 3.968, 2.128], [5.996, 5.997, 3.502], [3.99, 6.001, 4.898], [3.995, 3.99, 6.301], [5.997, 3.995, 7.724], [5.998, 6.001, 9.134], [3.996, 5.999, 10.536]]}}, "superlattice_before_relaxing": {"cell_A": [[7.99, 0.0, 0.0], [0.0, 7.99, 0.0], [0.0, 0.0, 33.033]], "symbols": ["Si", "Si", "Si", "Si", "Si", "Si", "Si", "Ge", "Si", "Si", "Si", "Si", "Si", "Si", "Ge", "Ge", "Ge", "Si", "Si", "Si", "Ge", "Si", "Ge", "Ge", "Ge", "Ge", "Ge", "Si", "Ge", "Ge", "Si", "Si", "Si", "Si", "Si", "Si", "Si", "Si", "Si", "Si", "Ge", "Si", "Si", "Si", "Ge", "Ge", "Ge", "Si", "Si", "Si", "Ge", "Ge", "Ge", "Ge", "Ge", "Ge", "Ge", "Ge", "Ge", "Ge", "Ge", "Ge", "Ge", "Ge", "Ge", "Ge", "Si", "Ge", "Ge", "Ge", "Ge", "Ge", "Ge", "Ge", "Ge", "Ge", "Ge", "Ge", "Ge", "Ge", "Si", "Si", "Ge", "Ge", "Ge", "Ge", "Ge", "Ge", "Ge", "Ge", "Si", "Ge", "Ge", "Ge", "Ge", "Ge"], "positions_A": [[0.008, 0.004, 0.729], [1.972, 7.983, 2.062], [1.987, 1.993, 3.374], [0.004, 1.99, 4.73], [0.008, 7.988, 6.07], [1.971, 0.024, 7.406], [1.982, 1.993, 8.725], [0.039, 1.991, 10.151], [0.029, 3.993, 0.702], [1.972, 4.003, 2.059], [1.983, 5.997, 3.38], [0.038, 5.998, 4.751], [0.028, 3.995, 6.043], [1.971, 3.97, 7.405], [2.008, 5.997, 8.746], [7.971, 6.001, 10.157], [3.988, 7.968, 0.706], [6.019, 0.025, 2.043], [6.003, 1.972, 3.4], [3.991, 1.988, 4.676], [3.986, 0.003, 6.061], [6.018, 7.962, 7.402], [6.009, 1.972, 8.751], [3.959, 1.99, 10.093], [3.966, 4.019, 0.676], [6.019, 3.968, 2.04], [6.008, 6.018, 3.408], [3.959, 6.0, 4.698], [3.964, 3.99, 6.032], [6.018, 4.026, 7.401], [5.982, 6.019, 8.773], [4.012, 6.002, 10.101], [0.008, 0.004, 11.526], [1.972, 7.983, 12.859], [1.987, 1.993, 14.171], [0.004, 1.99, 15.527], [0.029, 3.993, 11.499], [1.972, 4.003, 12.856], [1.983, 5.997, 14.177], [0.038, 5.998, 15.548], [3.988, 7.968, 11.503], [6.019, 0.025, 12.84], [6.003, 1.972, 14.197], [3.991, 1.988, 15.473], [3.966, 4.019, 11.473], [6.019, 3.968, 12.837], [6.008, 6.018, 14.205], [3.959, 6.0, 15.495], [0.022, 0.004, 16.926], [1.971, 0.001, 18.279], [1.992, 1.967, 19.674], [7.966, 1.993, 21.076], [7.986, 0.005, 22.502], [1.998, 0.005, 23.906], [1.994, 1.994, 25.322], [0.006, 1.966, 26.749], [7.986, 3.991, 16.904], [1.997, 3.995, 18.3], [1.992, 6.025, 19.674], [0.003, 5.996, 21.1], [7.99, 3.99, 22.497], [1.993, 3.991, 23.912], [1.993, 5.997, 25.322], [0.001, 6.024, 26.755], [3.972, 0.005, 16.926], [6.02, 0.027, 18.301], [5.996, 1.992, 19.696], [4.018, 1.989, 21.07], [3.999, 0.005, 22.502], [5.993, 0.0, 23.913], [5.999, 1.989, 25.329], [3.992, 1.993, 26.725], [4.0, 3.992, 16.903], [5.993, 3.968, 18.324], [5.996, 5.997, 19.698], [3.99, 6.001, 21.094], [3.995, 3.99, 22.496], [5.997, 3.995, 23.919], [5.998, 6.001, 25.329], [3.996, 5.999, 26.731], [0.022, 0.004, 28.151], [1.971, 0.001, 29.503], [1.992, 1.967, 30.898], [7.966, 1.993, 32.3], [7.986, 3.991, 28.128], [1.997, 3.995, 29.525], [1.992, 6.025, 30.898], [0.003, 5.996, 32.325], [3.972, 0.005, 28.151], [6.02, 0.027, 29.525], [5.996, 1.992, 30.921], [4.018, 1.989, 32.294], [4.0, 3.992, 28.128], [5.993, 3.968, 29.548], [5.996, 5.997, 30.922], [3.99, 6.001, 32.318]]}, "superlattice_after_relaxing": {"cell_A": [[7.99, 0.0, 0.0], [0.0, 7.99, 0.0], [0.0, 0.0, 33.033]], "symbols": ["Si", "Si", "Si", "Si", "Si", "Si", "Si", "Ge", "Si", "Si", "Si", "Si", "Si", "Si", "Ge", "Ge", "Ge", "Si", "Si", "Si", "Ge", "Si", "Ge", "Ge", "Ge", "Ge", "Ge", "Si", "Ge", "Ge", "Si", "Si", "Si", "Si", "Si", "Si", "Si", "Si", "Si", "Si", "Ge", "Si", "Si", "Si", "Ge", "Ge", "Ge", "Si", "Si", "Si", "Ge", "Ge", "Ge", "Ge", "Ge", "Ge", "Ge", "Ge", "Ge", "Ge", "Ge", "Ge", "Ge", "Ge", "Ge", "Ge", "Si", "Ge", "Ge", "Ge", "Ge", "Ge", "Ge", "Ge", "Ge", "Ge", "Ge", "Ge", "Ge", "Ge", "Si", "Si", "Ge", "Ge", "Ge", "Ge", "Ge", "Ge", "Ge", "Ge", "Si", "Ge", "Ge", "Ge", "Ge", "Ge"], "positions_A": [[-0.002, 0.011, 0.709], [1.964, 8.001, 2.049], [1.979, 1.992, 3.382], [0.002, 1.99, 4.739], [0.008, 7.985, 6.071], [1.971, 0.024, 7.409], [1.981, 1.994, 8.729], [0.041, 1.991, 10.163], [0.032, 3.985, 0.677], [1.966, 3.984, 2.051], [1.98, 5.998, 3.357], [0.042, 5.998, 4.745], [0.03, 3.998, 6.045], [1.971, 3.97, 7.407], [2.009, 5.996, 8.752], [7.97, 6.001, 10.168], [3.997, 8.003, 0.719], [6.026, 0.026, 2.048], [6.01, 1.975, 3.399], [3.992, 1.989, 4.672], [3.985, 0.001, 6.058], [6.017, 7.958, 7.404], [6.01, 1.971, 8.755], [3.957, 1.992, 10.1], [3.96, 3.984, 0.672], [6.023, 3.968, 2.028], [6.009, 6.016, 3.405], [3.954, 5.999, 4.687], [3.962, 3.991, 6.029], [6.019, 4.028, 7.401], [5.982, 6.019, 8.779], [4.013, 5.999, 10.107], [0.011, 0.003, 11.54], [1.977, 7.978, 12.874], [1.992, 1.994, 14.175], [0.012, 1.961, 15.523], [0.028, 3.995, 11.516], [1.972, 4.008, 12.873], [1.986, 5.997, 14.21], [0.028, 6.027, 15.57], [3.985, 7.966, 11.506], [6.014, 0.026, 12.842], [5.999, 1.958, 14.213], [3.985, 1.986, 15.494], [3.968, 4.021, 11.49], [6.021, 3.967, 12.864], [6.006, 6.032, 14.22], [3.97, 6.003, 15.53], [0.034, 0.012, 16.901], [1.974, 0.009, 18.266], [1.995, 1.969, 19.663], [7.963, 1.995, 21.06], [7.985, 0.004, 22.489], [1.998, 0.005, 23.898], [1.995, 1.994, 25.321], [0.004, 1.967, 26.75], [7.99, 3.982, 16.866], [2.0, 3.986, 18.273], [1.994, 6.021, 19.648], [0.003, 5.996, 21.078], [7.988, 3.992, 22.485], [1.994, 3.991, 23.904], [1.995, 5.997, 25.321], [-0.001, 6.024, 26.754], [3.961, 0.01, 16.89], [6.018, 0.03, 18.268], [5.994, 1.993, 19.672], [4.022, 1.99, 21.057], [4.001, 0.003, 22.489], [5.992, -0.001, 23.906], [5.997, 1.99, 25.327], [3.992, 1.994, 26.734], [3.996, 3.984, 16.855], [5.991, 3.964, 18.288], [5.995, 5.997, 19.667], [3.991, 6.0, 21.073], [3.997, 3.992, 22.485], [5.997, 3.996, 23.913], [5.997, 6.001, 25.327], [3.997, 5.998, 26.739], [0.019, 0.003, 28.15], [1.963, -0.001, 29.504], [1.982, 1.958, 30.902], [7.976, 1.988, 32.343], [7.986, 3.992, 28.134], [1.991, 3.998, 29.541], [1.981, 6.034, 30.915], [0.009, 6.003, 32.38], [3.974, 0.004, 28.164], [6.027, 0.027, 29.543], [6.007, 1.991, 30.945], [4.009, 1.98, 32.289], [4.0, 3.993, 28.146], [6.0, 3.968, 29.569], [6.008, 5.999, 30.95], [3.985, 6.011, 32.325]]}, "run_times": ["r²SCAN+rVV10 relaxation of a strained layer in VASP, 2 runs (32 atoms): 1,120 to 3,412 s each on 16 vCPUs (AMD EPYC, Intel Xeon).", "r²SCAN and HSE06 levels of a strained layer in VASP, 2 runs (32 atoms): 1,381 to 5,199 s each on 16 vCPUs (AMD EPYC).", "r²SCAN levels of a strained layer, without and with spin–orbit coupling, in VASP, 2 runs (32 atoms): 457 to 1,207 s each on 16 vCPUs (AMD EPYC, Intel Xeon).", "r²SCAN relaxation of the superlattice in VASP (96 atoms): 930 s on 60 vCPUs (AMD EPYC)."]}